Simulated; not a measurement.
{"formula": "HfPdAl2", "space_group": "Cmcm", "property": "electric field gradients and quadrupole couplings", "method": {"name": "r²SCAN", "program": "our DFT code", "known_error": "In our tests on 74 crystals, 83 quadrupole couplings of various elements lay typically 10% from the measured ones, and within 25% four times in five, though small ones can be far off."}, "notes": ["The gradients are for atoms at rest. Vzz is the tensor's principal value of largest size. A coupling is the size of eQVzz/h, for the isotope's tabulated quadrupole moment Q (Stone, IAEA, INDC(NDS)-0833, 2021).", "Spin–orbit coupling is left out, which can move the gradients at and beside Hf. In our tests it moved some heavy elements' by next to nothing, and Bi's in Bi₂Se₃ by over half.", "The gradient at Pd is what is left of large parts that cancel. In our repeats of gradients over 0.3 × 10²¹ V/m² that passed our other checks, our DFT code's and VASP's sizes differed by over a quarter at 3 of 36 sites of Pd and 12 of 55 of Pt."], "caution": "Some of these results are doubtful; see the notes after them.", "structure": {"cell": {"a": 4.196, "b": 9.823, "c": 6.501}, "sites": [["Hf", "4c", 0, 0.0698, 0.25], ["Pd", "4c", 0, 0.7909, 0.25], ["Al", "8f", 0, 0.3683, 0.0488]], "relaxed_in": "r²SCAN", "starting_structure": "a calculated one from the Alexandria database"}, "values": {"sites": {"Hf": {"Vzz_1e21_V_per_m2": -10.0, "asymmetry": 0.42, "isotope": "177Hf", "quadrupole_coupling_size_MHz": 816, "highest_NQR_line_MHz": 172}, "Pd": {"Vzz_1e21_V_per_m2": 6.54, "asymmetry": 0.22, "isotope": "105Pd", "quadrupole_coupling_size_MHz": 104, "highest_NQR_line_MHz": 31.0}, "Al": {"Vzz_1e21_V_per_m2": 1.19, "asymmetry": 0.06, "Vzz_axis": "along b (towards a neighbouring Al)", "isotope": "27Al", "quadrupole_coupling_size_MHz": 4.22, "highest_NQR_line_MHz": 1.27}}}, "ground_state": {"method": "r²SCAN", "program": "our DFT code", "energy_above_hull_meV_per_atom": 47, "magnetic_order": "none"}, "notes_on_the_results": {"notes": ["Among the atoms of Al, Vzz lies along 2 different directions.", "By Löwdin's projections, Al's p orbital along the axis of Vzz holds 0.75 electrons, and the two across it 0.84 each on average. These counts move charge from anions to cations, so they compare only between sites with like neighbours, and to about 0.03 electron. In our tests an imbalance of under 0.2 electron followed the gradient poorly.", "At Hf and Pd, a coarser mesh of k-points may change the gradient by up to a quarter, or by 0.04 × 10²¹ V/m² where it is small."]}, "run_times": {"this_property": ["Our DFT code, r²SCAN single point with electric field gradients, 2 runs (8 atoms): 11 s (1,350 k-points) and 17 s (3,240 k-points) on 16 vCPUs (AMD EPYC).", "Our DFT code, r²SCAN single point (8 atoms, 750 k-points): 42 s on 4 vCPUs (Intel Xeon).", "Together these used 10 vCPU-minutes."]}}